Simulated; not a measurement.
{"formula": "BaAgAs2", "space_group": "Cmcm", "property": "plasma frequency and Fermi velocity", "method": {"name": "r²SCAN+rVV10", "program": "The DFT code and BoltzTraP2 26.3.1", "known_error": "In our tests on 28 metals, its plasma frequencies missed the measured ones by 13% in the median and were mostly too high, most of all in the magnets Fe and FeSn, at 1.7 and 2.6 times the measured."}, "notes": ["BoltzTraP2 interpolated the bands from 192 irreducible k-points. The sums over the Fermi surface are at 300 K, without spin–orbit coupling. The plasma frequency is Drude's, unscreened. All electrons are taken to have one mean free path λ, which isn't calculated. Correlations that make electrons heavier are left out."], "values": {"plasma_frequency_eV": 4.93, "rms_fermi_velocity_1e5_m_per_s": 8.58, "resistivity_times_mean_free_path_1e-16_ohm_m2": 18.8, "lowest_plasma_frequency_eV": 1.16, "highest_plasma_frequency_eV": 6.77, "resistivity_times_mean_free_path_along_best_axis_1e-16_ohm_m2": 10.6, "resistivity_times_mean_free_path_along_worst_axis_1e-16_ohm_m2": 191}, "structure": {"cell": {"a": 4.78, "b": 17.68, "c": 4.725}, "sites": [["Ba", "4c", 0, 0.1056, 0.25], ["Ag", "4c", 0, 0.3199, 0.25], ["As", "4c", 0, 0.4694, 0.25], ["As", "4c", 0, 0.75, 0.25]], "relaxed_in": "r²SCAN+rVV10", "starting_structure": "a calculated one from the Open Quantum Materials Database"}, "ground_state": {"method": "r²SCAN+rVV10", "program": "dft", "energy_above_hull_meV_per_atom": 38, "magnetic_order": "none"}, "notes_on_the_results": {"notes": ["The plasma frequency is 6.77 eV along c, 5.08 along a and 1.16 along b, with a root mean square of 4.93. On their own k-mesh, these sums have 0.31 states per eV and atom at the Fermi level.", "The resistivity times λ is 10.6 × 10⁻¹⁶ Ω m² along c, 16.5 along a and 191 along b, with a harmonic mean of 18.8."]}, "run_times": {"this_property": ["r²SCAN+rVV10 single point with band energies, 3 runs (8 atoms, 224 k-points): from 10 s (bands at 79 k-points) to 21 s (bands at 320 k-points) on 16 vCPUs (AMD EPYC), summing to 45 s.", "BoltzTraP2, band interpolation and Boltzmann transport, 2 runs (8 atoms, 5 bands): 5 s (192 irreducible k-points) and 6 s (79 irreducible k-points) on 4 vCPUs (AMD EPYC).", "Together these used 13 vCPU-minutes."]}}